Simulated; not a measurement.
{"formula": "Na2MoF5", "space_group": "C2/c", "property": "Bader charges", "method": {"name": "r²SCAN+U (U = 2.7 eV on Mo), with Bader's analysis of the density", "program": "our DFT code", "known_error": "In our tests on over 100 crystals, our DFT code's and VASP's mean charges of an element differed by 0.01 e in the median, and by about 0.3 e at most, in perchlorates, where our DFT code's match a calculation with all the electrons."}, "notes": ["A Bader charge is not an oxidation state: in a salt it's usually smaller, and in an alloy it also counts how the atoms share the space.", "Our own script averages the atoms' charges, and gives any maximum of the density on a bond between two like atoms of a non-metal or metalloid to those atoms.", "The remaining notes are on the crystal's structure and ground state.", "The gap in r²SCAN+U may be too narrow, but a U on Mo or W can also open a gap in a crystal that is really a metal.", "r²SCAN+U can choose the wrong magnetic order, or give one to a crystal that really has none."], "caution": "The crystal's structure or ground state is in some doubt; see the notes after the results.", "structure": {"cell": {"a": 11.608, "b": 5.635, "c": 7.592, "beta": 112.76}, "sites": [["Na", "8f", 0.1369, 0.4918, 0.2448], ["Mo", "4a", 0, 0, 0], ["F", "4e", 0, 0.8332, 0.25], ["F", "8f", 0.0709, 0.3182, 0.4552], ["F", "8f", 0.1738, 0.1405, 0.1415]], "relaxed_in": "r²SCAN+U (U = 2.7 eV on Mo)", "starting_structure": "a calculated one from the Alexandria database"}, "values": {"mean_charges_e": {"Na": 0.91, "Mo": 2.16, "F": -0.8}, "mean_basin_volumes_Å3": {"Na": 8.5, "Mo": 13.0, "F": 16.5}}, "ground_state": {"method": "r²SCAN+U", "program": "our DFT code", "energy_above_hull_meV_per_atom": 11, "magnetic_order": "ferromagnetic", "kind_of_order_is_decided_in_this_method": false}, "notes_on_the_results": {"notes": ["The remaining notes are on the crystal's structure and ground state.", "The magnetic order is undecided, since the lowest states are too close to rank with confidence."]}, "run_times": {"this_property": ["Our DFT code, r²SCAN+U single point with Bader charges (16 atoms, 240 k-points, spin-polarised): 61 s on 16 vCPUs (Intel Xeon)."]}}